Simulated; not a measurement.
{"formula": "C8H12MnN10O2", "space_group": "Cc", "property": "refractive index and optical absorption", "method": {"name": "r²SCAN+rVV10 by independent particles, moved to HSE06's gap, without excitons, local fields, phonons or spin–orbit coupling", "program": "dft", "known_error": "We have no test on magnets, and in our tests on 54 other crystals with direct gaps over 1.2 eV, it missed the refractive index measured below the gap by 3% on average."}, "notes": ["In a magnet one shift for all transitions is crude, and those within an ion's own shell, which colour many such crystals, are missing.", "The onsets share the error of HSE06's gap. We have no test on such salts of divalent manganese, and in our tests on ten ionic halides without moments, to which it gave 4 to 6 eV, HSE06 was 1.1 to 2.6 eV narrower than the measured band gap.", "Coordinates of k are in the reciprocal axes of the conventional cell.", "The remaining notes are on the crystal's structure and ground state.", "Without a U, the gap in r²SCAN+rVV10 of a compound with moments on an open d shell can be several times too narrow.", "r²SCAN+rVV10 can choose the wrong magnetic order, or give one to a crystal that really has none."], "caution": "The crystal's structure or ground state is in some doubt; see the notes after the results.", "structure": {"cell": {"a": 9.279, "b": 18.164, "c": 8.326, "beta": 114.25}, "sites": [["Mn", "4a", 0.0005, 0.1328, -0.0015], ["C", "4a", 0.0081, 0.0165, 0.6979], ["C", "4a", 0.0159, 0.442, 0.8331], ["C", "4a", 0.1566, 0.445, 0.7819], ["C", "4a", 0.2856, 0.4909, 0.913], ["C", "4a", 0.2929, 0.2326, 0.2844], ["C", "4a", 0.3386, 0.1778, 0.7339], ["C", "4a", 0.3508, 0.2274, 0.5959], ["C", "4a", 0.4854, 0.1809, 0.907], ["O", "4a", 0.2927, 0.4416, 0.3954], ["O", "4a", 0.3971, 0.2919, 0.6287], ["N", "4a", 0.0619, 0.0521, 0.2105], ["N", "4a", 0.0894, 0.0549, 0.8453], ["N", "4a", 0.1823, 0.0551, 0.3712], ["N", "4a", 0.1993, 0.0074, 0.951], ["N", "4a", 0.2079, 0.2069, 0.1216], ["N", "4a", 0.2255, 0.2573, 0.0126], ["N", "4a", 0.304, 0.1967, 0.4339], ["N", "4a", 0.3169, 0.3093, 0.1052], ["N", "4a", 0.3625, 0.2959, 0.2783], ["N", "4a", 0.3881, 0.4532, 0.0541], ["H", "4a", 0.0112, 0.2624, 0.4527], ["H", "4a", 0.0882, 0.3426, 0.3934], ["H", "4a", 0.0489, 0.4152, 0.9609], ["H", "4a", 0.1212, 0.4707, 0.6529], ["H", "4a", 0.2001, 0.3895, 0.7762], ["H", "4a", 0.2368, 0.1974, 0.7566], ["H", "4a", 0.2639, 0.1424, 0.4184], ["H", "4a", 0.3127, 0.1215, 0.6842], ["H", "4a", 0.3659, 0.3974, 0.0622], ["H", "4a", 0.4186, 0.0884, 0.2344], ["H", "4a", 0.4644, 0.1495, 1.0069], ["H", "4a", 0.4721, 0.0028, 0.3394]], "relaxed_in": "r²SCAN+rVV10", "starting_structure": "a measured one from the Crystallography Open Database"}, "values": {"refractive_index_at_long_wavelengths": 1.65, "electronic_permittivity": 2.73, "refractive_index_at_589_nm": 1.67, "refractive_index_at_589_nm_by_polarisation": {"at 11° from a": 1.55, "along b": 1.71, "at 35° from c": 1.76}, "birefringence_at_long_wavelengths": 0.196, "birefringence_at_589_nm": 0.21, "abbe_number": 43, "onset_of_direct_absorption_at_1_per_μm_eV": 4.47, "onset_above_band_gap_eV": 0.01, "onset_of_direct_absorption_at_10_per_μm_eV": 5.99, "direct_absorption_at_589_nm_per_μm": 0, "efficiency_of_an_ideal_solar_cell_0.5_μm_thick_by_direct_absorption_percent": 0.0}, "ground_state": {"method": "r²SCAN+rVV10", "program": "dft", "energy_above_hull_meV_per_atom": 203, "magnetic_order": "antiferromagnetic"}, "notes_on_the_results": {"notes": ["Every transition is moved up by 1.79 eV, which makes the least direct gap 4.47 eV, as in HSE06. That is also its band gap.", "The transition across r²SCAN+rVV10's least direct gap, at the zone-boundary point k = (0.5, 0.5, 0), is forbidden or nearly so: its Kane energy 2|p|²/m is under 0.01 eV. The first transition at that point whose mean Kane energy is 1 eV or more lies 2.29 eV higher.", "The polarisations' onsets lie close together: their spread, from where one reaches 1 per μm to where all do, is 0.05 eV.", "Up to 11 eV, the mean ε₂, smoothed, has peaks of 0.22 at 4.8 eV, 3.0 at 6.8 eV and 2.3 at 9.0 eV.", "The remaining notes are on the crystal's structure and ground state.", "Its volume ends 7% smaller than in the measured structure from which it began."]}, "run_times": {"this_property": ["HSE06 single point with band energies (66 atoms, 20 k-points, bands at 4 k-points, spin-polarised): 3.4 min on 32 vCPUs (AMD EPYC).", "r²SCAN+rVV10 single point with independent-particle optics, 2 runs (66 atoms, 64 k-points, spin-polarised): 4.4 min (1 k-point for the optics, 102 empty bands) and 38 min (167 empty bands) on 16 vCPUs (AMD EPYC).", "Together these used 13 vCPU-hours."]}}